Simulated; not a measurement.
{"formula": "Fr2MoF6", "space_group": "I4/mmm", "property": "Bader charges", "method": {"name": "r²SCAN+U (U = 2.7 eV on Mo), with Bader's analysis of the density", "program": "our DFT code", "known_error": "In our tests on over 100 crystals, our DFT code's and VASP's mean charges of an element differed by 0.01 e in the median, and by about 0.3 e at most, in perchlorates, where our DFT code's match a calculation with all the electrons."}, "notes": ["A Bader charge is not an oxidation state: in a salt it's usually smaller, and in an alloy it also counts how the atoms share the space.", "Our own script averages the atoms' charges, and gives any maximum of the density on a bond between two like atoms of a non-metal or metalloid to those atoms.", "The values leave out spin–orbit coupling.", "The remaining notes are on the crystal's structure and ground state.", "Nearly all the compounds of Fr from which the hull is built are copies of like elements' compounds, so a missing competing phase is likelier than usual.", "The gap in r²SCAN+U may be too narrow, but a U on Mo or W can also open a gap in a crystal that is really a metal.", "r²SCAN+U can choose the wrong magnetic order, or give one to a crystal that really has none.", "With a U, an order of the d orbitals can distort a crystal far more than it really does."], "caution": "The crystal's structure or ground state is in some doubt; see the notes after the results.", "values": {"mean_charges_e": {"Fr": 0.96, "Mo": 2.59, "F": -0.75}, "mean_basin_volumes_Å3": {"Fr": 40.1, "Mo": 10.2, "F": 16.7}}, "structure": {"cell": {"a": 6.447, "c": 9.718}, "sites": [["Fr", "4d", 0, 0.5, 0.25], ["Mo", "2a", 0, 0, 0], ["F", "4e", 0, 0, 0.2073], ["F", "8h", 0.2132, 0.2132, 0]], "relaxed_in": "r²SCAN+U (U = 2.7 eV on Mo)", "starting_structure": "a guess, made by putting other elements into another crystal's structure, with its cell estimated from like compounds, by learned potentials and a fit to DFT's volumes"}, "ground_state": {"method": "r²SCAN+U", "program": "our DFT code", "energy_above_hull_meV_per_atom": 0, "magnetic_order": "ferromagnetic", "kind_of_order_is_decided_in_this_method": false}, "notes_on_the_results": {"notes": ["The basins leave out 6% of the cell, where the density is under 0.001 electrons per bohr³.", "The remaining notes are on the crystal's structure and ground state.", "The crystal's relaxation began in space group Fm-3m with 9 atoms in the primitive cell, and didn't keep that symmetry.", "The magnetic order is undecided, since the lowest states are too close to rank with confidence."]}, "run_times": {"this_property": ["Our DFT code, r²SCAN+U single point with Bader charges (9 atoms, 200 k-points, spin-polarised): 28 s on 16 vCPUs (Intel Xeon)."]}}